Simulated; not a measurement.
{"formula": "Na3Sc2InS6", "space_group": "C2/m", "property": "orbital make-up of the electronic states", "method": {"name": "r²SCAN, with Löwdin's projections of the states", "program": "our DFT code", "known_error": "In our tests on 61 crystals, our DFT code and VASP agreed within 0.05 eV on a centre and 1 point on a share nine times in ten, but another choice of orbitals often changes a share by 10 to 60% of itself, and typically moves a centre by 0.1 eV, or by 0.3 for an early metal's d and 0.7 for a metal's p."}, "notes": ["Our DFT code projects the states on free atoms' orbitals, made orthogonal by Löwdin's method, and our own script averages over energy, so counts and shares are approximate.", "A shell's centre is the mean energy of the middle 80% of its filled states, over all its element's atoms, and its marks are the means around their 10% and 90% points. Its count includes its share of the bonds, so a formally empty shell has one too.", "Energies are from the valence-band top, and states are counted down to −17 eV. A shell may have gaps between its marks, so its centre is a mean and needn't be a level. Weight in a distant band can pull a mark far out, and the centre too.", "The shares of the highest filled and the lowest empty state are means over any states that are degenerate with them. Those within 0.3 eV can differ, since a flatter band nearby can outweigh that state.", "The rest of the states lies in shells that aren't named, such as most elements' outer s, or in no orbital, as between the atoms. Most metals' empty p shells aren't projected on, so their neighbours' counts and shares take in part of that weight.", "The d shell of Sc is wide enough to take in part of the neighbours' states, so its weight in the filled states can be too high.", "These states are calculated without spin–orbit coupling, which would split In 5p.", "The remaining notes are on the crystal's structure and ground state.", "The gap in r²SCAN is typically 20 to 30% too narrow, by our tests."], "structure": {"cell": {"a": 6.553, "b": 11.349, "c": 6.95, "beta": 108.32}, "sites": [["Na", "2a", 0, 0, 0], ["Na", "4g", 0, 0.3349, 0], ["Sc", "4h", 0, 0.1669, 0.5], ["In", "2d", 0, 0.5, 0.5], ["S", "4i", 0.2354, 0, 0.7189], ["S", "8j", 0.2418, 0.3313, 0.719]], "relaxed_in": "r²SCAN", "starting_structure": "a calculated one from the Alexandria database"}, "values": {"filled_shells": {"Sc 3d": {"electrons_per_atom": 1.5, "centre_eV": null, "lower_mark_eV": null, "upper_mark_eV": -1.0}, "In 5s": {"electrons_per_atom": 0.9, "centre_eV": -5.93, "lower_mark_eV": -12.3, "upper_mark_eV": -4.2}, "In 5p": {"electrons_per_atom": 1.6, "centre_eV": null, "lower_mark_eV": null, "upper_mark_eV": -1.8}, "S 3p": {"electrons_per_atom": 5.0, "centre_eV": -1.75, "lower_mark_eV": -3.4, "upper_mark_eV": -0.5}}, "shares_within_0.3_eV_of_the_valence_band_top_percent": {"S 3p": 96, "Sc 3d": 1, "the rest": 2}, "shares_within_0.3_eV_of_the_conduction_band_bottom_percent": {"Sc 3d": 59, "In 5s": 23, "S 3p": 10, "the rest": 8}, "shares_of_the_highest_filled_state_percent": {"S 3p": 98, "In 5p": 1, "the rest": 1}, "shares_of_the_lowest_empty_state_percent": {"Sc 3d": 58, "In 5s": 25, "S 3p": 8, "the rest": 8}}, "ground_state": {"method": "r²SCAN", "program": "our DFT code", "energy_above_hull_meV_per_atom": 17, "magnetic_order": "none"}, "notes_on_the_results": {"notes": ["Part of Sc 3d lies far down, among the s bands, which pull its lower mark down to −8.9 eV, and can pull its centre too, which comes out at −2.41 eV, so neither is given as a value.", "Part of In 5p lies far down, among the s bands, which pull its lower mark down to −11.8 eV, and can pull its centre too, which comes out at −6.03 eV, so neither is given as a value."]}, "run_times": {"this_property": ["Our DFT code, r²SCAN single point with density of states (12 atoms, 100 k-points, 900-point k-mesh for the density of states): 30 s on 16 vCPUs (Intel Xeon)."]}}